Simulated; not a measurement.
{"formula": "Cs2TlRhBr6", "space_group": "Fm-3m", "property": "orbital make-up of the electronic states", "method": {"name": "r²SCAN+rVV10, with Löwdin's projections of the states", "program": "our DFT code", "known_error": "In our tests on 61 crystals, our DFT code and VASP agreed within 0.05 eV on a centre and 1 point on a share nine times in ten, but another choice of orbitals often changes a share by 10 to 60% of itself, and typically moves a centre by 0.1 eV, or by 0.3 for an early metal's d and 0.7 for a metal's p."}, "notes": ["Our DFT code projects the states on free atoms' orbitals, made orthogonal by Löwdin's method, and our own script averages over energy, so counts and shares are approximate.", "A shell's centre is the mean energy of the middle 80% of its filled states, over all its element's atoms, and its marks are the means around their 10% and 90% points. Its count includes its share of the bonds, so a formally empty shell has one too.", "Energies are from the valence-band top, and states are counted down to −12 eV, or −17 for Cs 5p, Tl 6s, Tl 6p and Br 4p. A shell may have gaps between its marks, so its centre is a mean and needn't be a level. Weight in a distant band can pull a mark far out, and the centre too.", "The shares of the highest filled and the lowest empty state are means over any states that are degenerate with them. Those within 0.3 eV can differ, since a flatter band nearby can outweigh that state.", "The rest of the states lies in shells that aren't named, such as most elements' outer s, or in no orbital, as between the atoms. Most metals' empty p shells aren't projected on, so their neighbours' counts and shares take in part of that weight.", "The empty d shell of Cs isn't projected on, so the other atoms' shares take in part of that weight.", "These states are calculated without spin–orbit coupling, which would split Br 4p, Cs 5p and Tl 6p.", "The remaining notes are on the crystal's structure and ground state.", "In our tests on compounds of Rh, Ir, Pd, Pt or Au with oxygen or a halogen, the gap in r²SCAN+rVV10 was typically 30 to 50% narrower than HSE06's, which may itself be too wide.", "With spin–orbit coupling a gap in r²SCAN+rVV10 is usually too narrow, so it needn't be nearer the real one than the gap without."], "structure": {"cell": {"a": 11.058}, "sites": [["Cs", "8c", 0.25, 0.25, 0.25], ["Tl", "4a", 0, 0, 0], ["Rh", "4b", 0.5, 0.5, 0.5], ["Br", "24e", 0.2742, 0, 0]], "relaxed_in": "r²SCAN+rVV10", "starting_structure": "a calculated one from the Alexandria database"}, "values": {"filled_shells": {"Cs 5p": {"electrons_per_atom": 6.0, "centre_eV": -7.13, "lower_mark_eV": -7.2, "upper_mark_eV": -7.1}, "Tl 6s": {"electrons_per_atom": 1.8, "centre_eV": -3.83, "lower_mark_eV": -5.8, "upper_mark_eV": -0.5}, "Tl 6p": {"electrons_per_atom": 1.0, "centre_eV": null, "lower_mark_eV": null, "upper_mark_eV": -1.1}, "Rh 4d": {"electrons_per_atom": 7.8, "centre_eV": -1.64, "lower_mark_eV": -3.7, "upper_mark_eV": -0.1}, "Br 4p": {"electrons_per_atom": 5.4, "centre_eV": -1.9, "lower_mark_eV": -3.9, "upper_mark_eV": -0.5}}, "shares_within_0.3_eV_of_the_valence_band_top_percent": {"Rh 4d": 61, "Br 4p": 36, "Tl 6s": 1, "the rest": 2}, "shares_within_0.3_eV_of_the_conduction_band_bottom_percent": {"Rh 4d": 47, "Br 4p": 32, "Tl 6p": 13, "Tl 6s": 1, "the rest": 8}, "shares_of_the_highest_filled_state_percent": {"Rh 4d": 61, "Br 4p": 38, "the rest": 1}, "shares_of_the_lowest_empty_state_percent": {"Rh 4d": 48, "Br 4p": 29, "Tl 6p": 15, "the rest": 8}}, "ground_state": {"method": "r²SCAN+rVV10", "program": "our DFT code", "energy_above_hull_meV_per_atom": 13, "magnetic_order": "none"}, "notes_on_the_results": {"notes": ["Part of Tl 6p lies far down, among the s bands, which pull its lower mark down to −14.2 eV, and can pull its centre too, which comes out at −5.76 eV, so neither is given as a value.", "The highest energy at which Cs 5p holds most of the states is −7.03 eV, and the next band begins 1.00 eV above that."]}, "run_times": {"this_property": ["Our DFT code, r²SCAN+rVV10 single point with density of states (10 atoms, 4×4×4 k-mesh, 9×9×9 k-mesh for the density of states): 20 s on 16 vCPUs (Intel Xeon)."]}}